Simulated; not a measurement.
{"film": "amorphous In–Ga–Zn oxide (In:Ga:Zn = 4:2:3)", "defect": "an oxygen vacancy", "method": "Plane-wave PAW DFT in VASP 6.6.1, with the potentials In_d, Ga_d_GW, Zn, O and H, at 450 eV, in a periodic amorphous cell of about 72 metal atoms, made self-consistent at the one k-point (¼, ¼, ¼). Each run begins with a rough one in PBEsol, which in a charged cell gives a BRMIX warning, as it starts from neutral atoms. Every run is a single point at a structure that r²SCAN relaxed in our DFT code, in a cell that a learned potential had quenched. A defect's structure is a minimum from a search about one site. It needn't be the lowest there, nor its charge the stable one. The cell has one defect for about 100 O, and a uniform background cancels any charge. Its O are matched to the perfect film's by the least movement, which also names any vacant site, and a distance from the defect is from the nearest of that site and its H. r²SCAN and LAK are meta-GGAs, and HSE06 is a screened hybrid. A hyperfine coupling, as ESR or ENDOR sees it, is between the cell's one unpaired electron and a nucleus, with the atoms at rest, scalar relativity and no spin–orbit coupling. It has an isotropic (Fermi contact) part and a dipolar one, and its principal values include both. The core's polarisation is included for O, and left out for the metals. The nuclear g-factors are 5.586 for ¹H, −0.758 for ¹⁷O, 1.231 for ¹¹⁵In, 1.344 for ⁶⁹Ga and 0.350 for ⁶⁷Zn, from PySCF's table. An atom's spin is that within its own sphere, so the atoms' spins add up to less than one, and H's small sphere holds only about 37% of a neutral H atom's. The spread is the share of the atoms over which the spin lies, by the participation ratio of their spins' sizes. The pattern's standard deviation is that in field of all the ESR lines together, resolved splittings included, from the couplings of all the cell's In, Ga and H, taken as those isotopes, over all directions, at a g of 2 and in a much greater field. It isn't one line's width, and where one nucleus gives most of it, ESR may see separate lines. In, Ga and Zn count as bonded to O within 2.65, 2.35 and 2.5 Å, and to H within 2.45, 2.2 and 2.25, and H to O within 1.3.", "film's_making": "The film is modelled by 6 cubic, periodic and stoichiometric cells of 168 atoms, with no surface and no hydrogen of their own. A learned potential cooled each from a melt, at 10 K/ps from 1,900 to 700 K, at no pressure. 2 more of this film's cells were dropped for beginning to crystallise. r²SCAN relaxed the cells to zero pressure, though a cube keeps a shear stress of about 1 GPa, and aged them: it put a vacancy (neutral, and +2) or a proton at each O, or a hydride beside each metal atom, relaxed, undid that and relaxed again, and kept any form that was over 0.04 eV lower with no O–O or metal–metal bond. A wider search can still find lower ones. A sputtered or ALD film isn't made so, and its structure may differ.", "known_errors": "Such a form is almost never the stable one, and many sites have none. Of about 2,100, 99% lay over the mean of the two neighbouring charges in HSE06, and a neutral H atom by 1.7 to 3.2 eV. In eight small radicals in r²SCAN, each element's largest principal values were on average within 3% of those of PySCF with all electrons. In another, whose spin lies in a p orbital of O, r²SCAN's isotropic part there was 50% too large, and HSE06's 4%. At a Zn with spin in its d shell, the core's term that is left out can exceed the isotropic coupling. In six defects' cells in r²SCAN, four k-points moved the largest isotropic coupling by at most 3%, though in three the gap closed, so a larger cell, which wasn't tried, might not hold the electron so. LAK's and HSE06's values are at r²SCAN's structure, and would differ at their own. No second code has repeated a film.", "lab_check": "Against the largest principal values at ten nuclei, of interstitial Zn in ZnSe, H in CaF₂, muonium in MgO and the radicals ZnH, GaO and InO, HSE06's median miss was 5%, with eight within 30%, which passes our bars of 15% and three quarters. r²SCAN's was 5%, and LAK's 6%. But the only Ga and In among them, in GaO and InO, were 46 and 68% too small in HSE06, 30 and 44% in r²SCAN, and 10 and 12% in LAK. We found no measured coupling of a vacancy, or in a film.", "series": "Hyperfine couplings: oxygen vacancies in amorphous In–Ga–Zn oxide (In:Ga:Zn = 4:2:3)", "cell": {"name": "cell 6, site 136", "atoms_with_no_defect": "In32 Ga16 Zn24 O96", "side_Å": 13.03, "film's_density_g/cm³": 6.04}, "charge": "+1", "metals_about_the_vacant_site_in_the_perfect_film": "InGaZn", "electrons": "one more than O²⁻, OH⁻, H⁻ and H₂ need", "spin's_spread": {"r²SCAN": 0.057, "LAK": 0.056, "HSE06": 0.049}, "atom_with_the_most_spin_in_its_sphere": {"r²SCAN": "Ga 44", "LAK": "Ga 44", "HSE06": "Ga 44"}, "nuclei,_which_are_any_H_and_the_atoms_with_the_most_spin_or_contact_density": [{"nucleus": "⁶⁹Ga of atom 44", "neighbours": "O at 1.82, 1.84 and 1.86 Å; nearest metal Zn at 2.81 Å", "from_the_defect_Å": 1.65, "in_the_perfect_film": "O at 1.80, 1.82, 1.86 and 1.86 Å; nearest metal Zn at 2.78 Å", "moved_from_there_Å": 0.22, "spin_in_s,_p_and_d": {"r²SCAN": "0.057 0.091 0.009", "LAK": "0.059 0.090 0.008", "HSE06": "0.060 0.094 0.010"}, "isotropic_coupling_MHz": {"r²SCAN": 1078, "LAK": 1121, "HSE06": 1096}, "principal_values_MHz": {"r²SCAN": [1016, 1019, 1200], "LAK": [1055, 1058, 1251], "HSE06": [1032, 1035, 1222]}}, {"nucleus": "¹⁷O of atom 162", "neighbours_(and_how_many_O_each_metal_has)": "Ga at 1.89 Å (5 O), In at 2.15 Å (4 O), In at 2.22 Å (6 O)", "from_the_defect_Å": 3.09, "in_the_perfect_film": "Ga at 1.86 Å (4 O), In at 2.17 Å (5 O), In at 2.19 Å (6 O)", "moved_from_there_Å": 0.16, "spin_in_s,_p_and_d": {"r²SCAN": "0.006 0.087 0.000", "LAK": "0.006 0.088 0.000", "HSE06": "0.006 0.086 0.000"}, "isotropic_coupling_MHz": {"r²SCAN": -47.7, "LAK": -51.6, "HSE06": -48.2}, "principal_values_MHz": {"r²SCAN": [-31.2, -31.2, -80.6], "LAK": [-35.9, -36.4, -82.5], "HSE06": [-31.4, -31.5, -81.5]}}, {"nucleus": "¹¹⁵In of atom 0", "neighbours": "O at 2.04, 2.13, 2.14 and 2.15 Å; nearest metal Ga at 2.90 Å", "from_the_defect_Å": 1.95, "in_the_perfect_film": "O at 2.04, 2.06, 2.15, 2.17 and 2.17 Å; nearest metal Ga at 2.87 Å", "moved_from_there_Å": 0.13, "spin_in_s,_p_and_d": {"r²SCAN": "0.024 0.036 0.013", "LAK": "0.024 0.038 0.012", "HSE06": "0.028 0.038 0.013"}, "isotropic_coupling_MHz": {"r²SCAN": 683, "LAK": 656, "HSE06": 762}, "principal_values_MHz": {"r²SCAN": [633, 636, 778], "LAK": [603, 605, 759], "HSE06": [709, 710, 868]}}, {"nucleus": "¹⁷O of atom 142", "neighbours_(and_how_many_O_each_metal_has)": "Ga at 1.84 Å (3 O), Zn at 1.97 Å (4 O), In at 2.11 Å (5 O), In at 2.63 Å (6 O)", "from_the_defect_Å": 2.82, "in_the_perfect_film": "Ga at 1.86 Å (4 O), Zn at 1.98 Å (4 O), In at 2.15 Å (5 O), In at 2.41 Å (6 O)", "moved_from_there_Å": 0.2, "spin_in_s,_p_and_d": {"r²SCAN": "0.002 0.052 0.000", "LAK": "0.003 0.055 0.000", "HSE06": "0.003 0.051 0.000"}, "isotropic_coupling_MHz": {"r²SCAN": -19.6, "HSE06": -18.5}, "principal_values_MHz": {"r²SCAN": [-8.9, -9.2, -40.6], "LAK": [-11.5, -11.6, -42.6], "HSE06": [-7.9, -8.3, -39.3]}}, {"nucleus": "¹¹⁵In of atom 29", "neighbours": "O at 2.03, 2.08, 2.13, 2.18 and 2.30 Å; nearest metal Ga at 2.95 Å", "from_the_defect_Å": 4.71, "in_the_perfect_film": "O at 2.03, 2.11, 2.13, 2.14 and 2.25 Å; nearest metal Ga at 2.93 Å", "moved_from_there_Å": 0.13, "spin_in_s,_p_and_d": {"r²SCAN": "0.001 0.002 0.001", "LAK": "0.001 0.002 0.001", "HSE06": "0.001 0.002 0.001"}, "isotropic_coupling_MHz": {"r²SCAN": 31.6, "LAK": 27.6, "HSE06": 27.6}, "principal_values_MHz": {"r²SCAN": [28.4, 28.9, 37.5], "LAK": [24.2, 24.7, 33.8], "HSE06": [24.4, 24.9, 33.5]}}, {"nucleus": "¹¹⁵In of atom 31", "neighbours": "O at 2.11, 2.13, 2.14, 2.15 and 2.16 Å; nearest metal Zn at 3.03 Å", "from_the_defect_Å": 3.25, "in_the_perfect_film": "O at 2.12, 2.14, 2.15, 2.15 and 2.16 Å; nearest metal Zn at 3.05 Å", "moved_from_there_Å": 0.09, "spin_in_s,_p_and_d": {"r²SCAN": "-0.001 -0.001 0.000", "LAK": "-0.001 -0.002 0.000", "HSE06": "-0.001 -0.001 0.000"}, "isotropic_coupling_MHz": {"r²SCAN": -26.0, "LAK": -27.8, "HSE06": -25.1}, "principal_values_MHz": {"r²SCAN": [-24.9, -25.7, -27.4], "LAK": [-26.4, -27.5, -29.4], "HSE06": [-24.1, -24.7, -26.5]}}], "ESR_pattern's_standard_deviation_mT": {"whole": {"r²SCAN": 82.8, "LAK": 81.4, "HSE06": 90.2}, "without_the_nucleus_that_adds_most": {"r²SCAN": 43.5, "LAK": 45.3, "HSE06": 44.2}}, "run_times": ["r²SCAN single point with spin, and hyperfine couplings, in VASP (167 atoms): 3,291 s on 16 vCPUs (AMD EPYC).", "LAK single point with spin, and hyperfine couplings, in VASP (167 atoms): 1,419 s on 16 vCPUs (Intel Xeon).", "HSE06 single point with spin, and hyperfine couplings, in VASP (167 atoms): 3,169 s on 32 vCPUs (Intel Xeon)."]}